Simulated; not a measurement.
{"formula": "La4Si2O7Se3", "space_group": "I4_1/amd", "property": "point defect", "of": {"defect": "Se on O's site", "site": ["O", "8e", 0, 0.25, 0.1376]}, "method": {"name": "r²SCAN supercell at one k-point, searched from several starting structures in PBEsol, corrected for its size, and set against HSE06's band edges", "program": "VASP 6.6.1, with our DFT code for the band edges and the permittivity, and pydefect 0.10.1 for the correction"}, "notes": ["The remaining notes are on the crystal's structure and ground state.", "The gap in r²SCAN is typically 20 to 30% too narrow, by our tests."], "caution": "Some of these results are doubtful; see the notes after them.", "structure": {"origin_choice": 2, "cell": {"a": 12.307, "c": 14.75}, "sites": [["La", "16g", 0.1719, 0.4219, 0.875], ["La", "16h", 0, 0.0094, 0.3343], ["Si", "16h", 0, 0.1266, 0.0944], ["O", "8e", 0, 0.25, 0.1376], ["O", "16h", 0, 0.0274, 0.1698], ["O", "32i", 0.1155, 0.1098, 0.0421], ["Se", "4a", 0, 0.75, 0.125], ["Se", "4b", 0, 0.25, 0.375], ["Se", "16f", 0.3529, 0, 0]], "relaxed_in": "r²SCAN", "starting_structure": "a calculated one from the Materials Project"}, "values": {"host_band_gap_eV": 3.33, "stable_charges": [0, -2], "transition_levels": [{"charges": "0/-2", "above_valence_band_eV": 3.1, "below_conduction_band_eV": 0.23}], "formation_energy_with_fermi_level_at_valence_band_top_eV": {"0": 1.67, "-1": 5.22, "-2": 7.87}, "formation_energy_with_fermi_level_in_mid_gap_eV": 1.67, "growth_for_these_energies": {"favours_the_defect": "most", "chemical_potentials_from_elements_at_0_K_eV": {"Se": -0.42, "O": -3.41}, "in_equilibrium_with": ["solid La₂Se₃ (structure by analogy)", "solid SiO₂ from the Materials Project"]}, "opposite_growth": {"chemical_potentials_from_elements_at_0_K_eV": {"Se": -0.18, "O": -3.04}, "in_equilibrium_with": ["solid La₂SiO₄Se from the Materials Project"], "adds_to_formation_energy_eV": 0.13}, "capture_of_a_carrier": {"charge_before": -2, "captures": "hole", "zero_phonon_line_eV": 2.65, "relaxation_energy_eV": 1.17, "mean_phonon_energy_meV": 58, "huang_rhys_factor": 20.3, "classical_barrier_to_nonradiative_capture_eV": 0.46, "emission_peak_if_radiative_eV": 1.48, "emission_width_at_300_K_eV": 0.68}}, "ground_state": {"method": "r²SCAN", "program": "our DFT code", "energy_above_hull_meV_per_atom": 0, "magnetic_order": "none"}, "notes_on_the_results": {"notes": ["Charges from +2 to −2 were calculated, in a supercell of 64 atoms whose images lie 11.4 Å apart. There, at one mean-value k-point, away from Γ, VASP relaxed 18 defect structures with PBEsol, and then, with r²SCAN, the best at each charge that the defect held. A relaxation stops, often at its first step in the second functional, once it is predicted to gain under 4 meV more in the first or 8 meV in the second, and that gain is counted. One that runs out of steps may have up to 50 meV left. The size correction (after Kumagai and Oba) uses a static permittivity of 17.6 to 18.1 by axis. Of three sites it is on the one that is lowest at a charge of 0, by 0.51 and 0.90 eV in PBEsol. Its other charges were started only there, and on another site its levels may differ.", "Aligned by the mean electrostatic potential, HSE06's valence-band top lies 0.29 eV below r²SCAN's, and its conduction-band bottom 0.32 eV above r²SCAN's, whose gap is 2.73 eV with the supercell's settings. Unless it is said below, a deep level stays put while those edges move, so its depth changes by that edge's shift.", "The level (0/−2) takes more than one electron at once (negative U), and there the charge −1 lies 0.45 eV higher.", "At a charge of 0, it has 2 Si at 2.22 Å, where O had 2 Si at 1.65 Å, and lies 0.7 Å off the site. At a charge of −2, it has 2 Si at 2.19 to 2.45 Å, where O had 2 Si at 1.65 Å, and lies 0.4 Å off the site, and one Si atom has moved 0.8 Å away from the defect's site. At a charge of +1 the defect has the localised hole. 61% of its orbital is on one Se, with 13% on another Se nearby. The first Se's 4 bonds to La, of 2.96 to 3.14 Å, lengthen by between 0.05 and 0.14 Å.", "At a charge of +2 it or the atoms near it can rearrange, but the best such structure that was found misses being stable by 0.49 eV where it comes nearest: it has 2 Si at 2.32 Å, 1 Se at 2.38 Å and 1 La at 3.20 Å, where O had 2 Si at 1.65 Å and 1 La at 3.29 Å, and lies 0.9 Å off the site.", "At a charge of −2 the defect can capture a hole from the valence-band top, which frees 2.65 eV. The atoms then move, by 3.1 amu^½ Å in mass-weighted distance, and give 1.17 eV to phonons, so the emission peaks at 1.48 eV. Of that relaxation, 0.23 eV is the correction for the cell's size, mostly for the ions' polarisation beyond it. The motion and its forces are only those within the cell. By the forces that set off that motion, the phonons' mean energy is 58 meV, and so the Huang–Rhys factor is 20. That makes the band 0.61 eV wide at half its height in the cold, and 0.68 eV at 300 K. The two states' parabolas cross 0.46 eV up, which is the classical barrier to capture without light. Any error in HSE06's gap passes into these energies. This capture is at the level (−1/−2), 2.65 eV above the valence-band top and 0.68 eV below the conduction-band bottom. That isn't among the levels above, since the state at a charge of −1 misses being stable by 0.45 eV where it comes nearest. In that state, with one unpaired electron and 51% of the atoms' spin on one Si and two O, it has 2 Si at 2.20 to 2.34 Å, where O had 2 Si at 1.65 Å, and lies 0.5 Å off the site. Stiff modes rule the phonons' mean energy, so the Huang–Rhys factor is a lower bound. The hole is taken from its band's edge, though by this method it first traps itself in this crystal, by 0.52 eV, which would lower the zero-phonon line by as much. In our tests in GaN, this method's emission peaks were 0.15 to 0.9 eV too low.", "Much of the conduction-band bottom lies on La, whose 4f levels r²SCAN misplaces, so the defect's levels are less sure than usual. That near the conduction-band bottom, and at so high a charge, (0/−2) may not lie in the gap at all, given the error of the correction for the cell's size. Not every starting structure settled in the search for a distortion that traps a hole at a charge of 0, so a lower state at a charge of +1 may have been missed.", "A hole traps itself beside it by 0.66 eV, and in the perfect crystal by 0.52 eV, so the defect hardly binds it, and the energy and levels at a charge of +1 aren't counted.", "These numbers aren't settled, and are only for information. With the Fermi level at the valence-band top, the formation energy came out at 1.51 eV at a charge of +2 and 1.02 eV at +1. A localised carrier's energy is from an orbital of the distorted cell without it, and moves with its band edge from r²SCAN to HSE06. Counted from the valence-band top, the runs put the level (+1/0) at 0.66 eV.", "O₂ is taken as no richer than at 1000 K and 1 bar, and all else is at 0 K. The supercell's shape and volume were held, and the strain around this Se reaches its images, so the formation energies may be too high or too low.", "The level (0/−2) lies inside r²SCAN's own conduction band, and would leave the gap if it moved with that edge to HSE06's. An electron that might trap itself beside it wasn't sought. Only the nearest neighbours are listed, so longer bonds may be left out. HSE06 often makes so wide a gap too narrow, by a few tenths of an eV or, in the widest, by over 2 eV, so levels may lie further from one edge or both than is given, and one just inside the true gap may be missed. The edges' error also passes into the formation energies of charged states, and of those with a shallow or localised carrier."], "on_the_method": {"known_error": "This sort of defect wasn't checked systematically, but donors' levels deeper than 0.1 eV were 0.4 eV from measured ones on average, and anion vacancies' 0.6 eV; formation energies were 0.5 eV off for Schottky and Frenkel pairs, nearly all in halides, and a like calculation of neutral oxygen vacancies was 0.8 eV off."}}, "run_times": {"this_property": ["Our DFT code, r²SCAN single point (64 atoms, 2×2×2 k-mesh): 23 s on 4 vCPUs (AMD EPYC).", "Our DFT code, HSE06 single point with band energies (64 atoms, 2×2×2 k-mesh, bands at 1 k-point): 14 min on 32 vCPUs (AMD EPYC).", "Our DFT code, r²SCAN single point with band energies (64 atoms, 16 k-points, bands at 4 k-points): 23 s on 16 vCPUs (AMD EPYC).", "Our DFT code, r²SCAN DFPT Γ-point phonons, permittivity and Born charges with their ground state (64 atoms, 16 k-points, further k-points of its own for the field's response): 5.2 min on 16 vCPUs (AMD EPYC).", "pydefect, finite-size charge corrections, 25 runs: 2 to 4 s each on 4 vCPUs, summing to 66 s.", "Its runs, timed or not, include those on the perfect crystal, and any on an element, but not those behind its hull of competing phases."]}}